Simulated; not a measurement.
{"step": "Ta(N(CH3)2)4(NH)* → Ta(N(CH3)2)3(NH)* + N(CH3)2*", "face": "ε-TaN(10-11)", "about": "Part of a network of reactions for the thermal atomic layer deposition of TaN on itself. The slab was cut from the crystal at rev-vdW-DF2's lattice (a = 5.210, c = 2.913 Å), and is 9.2 Å thick, with its lowest 58% of atoms held and N outermost. In rev-vdW-DF2 it had the lowest surface energy of 12 endings with the film's own formula, of 4 low-index faces that aren't polar, each in its smallest cell. In rev-vdW-DF2's tests of this slab with Cl, CO and an adatom, a finer k-mesh than the energies' moved an energy of adsorption by up to 0.02 eV (0.7%), a wider cell (where the site was the same) by 0.006 eV (0.3%), and more held layers by 0.03 eV (1.1%), where the percentages are of those energies' mean size. Vibrations are taken on a rigid slab, so by the reduced mass the stretch of a bond to one of its N, other than H's, can be a quarter or more too low. The film is taken to be this form of the crystal, though it may grow in another, or be amorphous.", "method": "Plane-wave PAW DFT in our DFT code. rev-vdW-DF2 made the structures and vibrations, from starts that learned potentials proposed, and r²SCAN+rVV10, optB88-vdW and RPBE are single points on those structures. optB88-vdW is close kin to rev-vdW-DF2, so their agreement shows little, and RPBE has no dispersion, so it binds large fragments too weakly. A star marks what is adsorbed. Each fragment is alone in its cell on a clean face, where a film that grows is crowded and rough. Energies are electronic, with no zero-point energy unless they say so. The slab is Ta84N84, with its lowest 98 atoms held, in a cell of 1.96 nm² by 27.5 Å, with a dipole correction. Its k-mesh is 2×2 shifted for structures and 2×2 shifted for energies, which are extrapolated from a Gaussian smearing of 0.2 eV. Each energy had a search for lower electronic states. rev-vdW-DF2's also tested for a magnet, and the other methods have spin only where it found one. Wavenumbers are with the slab held still, so by the reduced mass the stretch of a bond to one of its atoms is too low, by up to about half where that atom is much the lighter. Reactants and products are each at their lowest found, and apart, from runs that aren't among those timed here. Atoms count as bonded within 1.22 times the sum of their covalent radii plus 0.1 Å, and hollows of different stacking aren't told apart.", "search": "The learned potential PET-MAD began 18 scans and 40 guesses with the bonds half made, and refined the lowest, which it also tried at 24 other places. Another learned potential climbed from 32 copies of the lowest tops. A second search began from a low pose of Ta(N(CH3)2)4(NH)* that DFT had relaxed, and DFT also tried pulling that apart. DFT tried 3 of the lowest paths, and a lower one may exist. Moves between sites and conformers are taken to be faster than the step. One calculator jumped between all these structures, which is the likely cause of any warning on its trajectory's energy.", "known_errors": ["Against 15 barriers of small molecules on Ru, Rh, Ir and NiAl, derived from measurements (three are those of functionals that match molecular beams, one of them RPBE), the mean absolute error was 0.41 eV (46% of the mean size) in rev-vdW-DF2, 0.50 (55%) in r²SCAN+rVV10, 0.35 (39%) in optB88-vdW and 0.16 (18%) in RPBE. On average rev-vdW-DF2 put the 7 from the gas 0.56 eV (77%) too low, the 5 splittings on the surface 0.29 eV (31%) too low and the 3 recombinations 0.28 eV (22%) too high. In rev-vdW-DF2, 29 differences between them of over 0.2 eV (0.87 on average) were 58% off, and 86% had the right sign. So rev-vdW-DF2 missed our pass mark (0.2 eV and 25%, with differences under 50% off and 85% right in sign). RPBE met it. Trends between faces are barely tested. No measured case had a halogen, a precursor or a large ligand, or was on Mo or a silicide.", "In all 26 whole reactions that were checked against tabulated enthalpies (of metal halides, carbonyls and RuO₄), all four methods put the way from the gaseous precursor to the film too far uphill, by a mean 1.6 to 1.9 eV a molecule (47% to 57% of the mean size). Their spread doesn't show this error, and how it's shared among the steps is unknown.", "A random 162 steps were searched again on PET-MAD alone, about three times as hard and from another seed. In rev-vdW-DF2 its top was over 0.1 eV lower (about 14% of a typical barrier) in 24, and that much higher in 11. Only 10 of the lower ones were converged saddles that lead to the products, and those were at most 0.5 eV lower.", "As a test of the program alone, VASP made r²SCAN+rVV10 single points on the same structures for 1099 steps of smaller fragments without spin. Its barriers differed from our DFT code's by a mean 0.004 eV (0.6% of their mean size), and by at most 0.03."], "outcome": "On the lowest proposed path DFT found no saddle, and its start relaxed straight to the products. The top is no stationary point: DFT relaxed it with its reacting coordinates held where PET-MAD's path was highest, and with springs on any other bond within the adsorbate that was about to part.", "top_above_the_reactants_eV": {"r²SCAN+rVV10": 0.37, "optB88-vdW": 0.25, "RPBE": 0.05}, "reaction_energy_eV": {"rev-vdW-DF2": -2.09, "r²SCAN+rVV10": -2.11, "optB88-vdW": -2.14, "RPBE": -2.54, "range": "0.45 eV, 20% of their mean size (0.05 eV without RPBE)", "signs": "agree"}, "rates": {"about": "By transition-state theory, at kT/h over the highest in free energy of the top and the two sides, with no tunnelling, diffusion or count of equivalent paths. Where two fragments meet, a constant is per site, and is to be multiplied by both coverages. The adsorbate's atoms vibrate harmonically on a rigid slab, with imaginary modes and those under 50 cm⁻¹ raised to that, which understates the entropy of what is loosely bound.", "°C": [200, 300, 400], "forward": {"rev-vdW-DF2_zero_point_change_to_the_top_eV": -0.04, "rev-vdW-DF2_prefactor_over_the_top_at_300_°C_per_s": "7.1e+12", "log10_rate_constant_per_s": {"rev-vdW-DF2": [9.8, 10.4, 10.8], "r²SCAN+rVV10": [9.4, 10.0, 10.5], "optB88-vdW": [10.6, 11.0, 11.3], "RPBE": [12.7, 12.8, 12.8], "range": [3.3, 2.8, 2.3], "range_without_RPBE": [1.2, 1.0, 0.8]}}, "backward": {"rev-vdW-DF2_zero_point_change_to_the_top_eV": -0.04, "rev-vdW-DF2_prefactor_over_the_top_at_300_°C_per_s": "1.9e+12", "log10_rate_constant_per_s": {"rev-vdW-DF2": [-13.0, -8.6, -5.5], "r²SCAN+rVV10": [-13.7, -9.2, -6.0], "optB88-vdW": [-12.8, -8.4, -5.3], "RPBE": [-14.9, -10.1, -6.8], "range": [2.1, 1.7, 1.5], "range_without_RPBE": [0.9, 0.8, 0.7]}}}, "in_rev-vdW-DF2": {"apart": {"Ta(N(CH3)2)4(NH)*": "Ta to 1 N and 2 Ta; N to 1 Ta (×2); N to 2 Ta", "Ta(N(CH3)2)3(NH)*": "Ta to 1 N and 4 Ta; N to 1 Ta; N to 2 Ta", "N(CH3)2*": "N to 1 Ta"}, "along_the_path": {"top": {"eV_against_the_top_on_the_structures_mesh": 0.0, "parting_Ta1–N33_Å": 2.88, "bonded": "Ta to 1 N and 2 Ta; C to 1 Ta; N to 1 Ta; N to 2 Ta"}, "after": {"eV_against_the_top_on_the_structures_mesh": -0.41, "parting_Ta1–N33_Å": 4.25, "bonded": "Ta to 1 N and 1 Ta; C to 1 Ta; N to 1 Ta; N to 2 Ta"}}, "at_the_top": {"bonds_to_the_slab_Å": {"Ta1–N(s)": [2.09], "Ta1–Ta(s)": [3.19, 3.46], "C2–Ta(s)": [2.75], "N33–Ta(s)": [2.08], "N38–Ta(s)": [2.16, 2.26]}, "own_bonds_Å": {"Ta1–N6": 2.0, "C2–N6": 1.44, "N6–C7": 1.46, "Ta1–N15": 2.04, "C11–N15": 1.46, "N15–C16": 1.46, "Ta1–N24": 2.05, "C20–N24": 1.45, "N24–C25": 1.46, "C29–N33": 1.48, "N33–C34": 1.46, "Ta1–N38": 2.17}, "bader_charge_e": -0.64, "bader_charges_e": {"Ta1": 2.51, "C2": 0.27, "N6": -1.12, "C7": 0.34, "C11": 0.33, "N15": -1.13, "C16": 0.34, "C20": 0.33, "N24": -1.12, "C25": 0.33, "C29": 0.3, "N33": -1.16, "C34": 0.33, "N38": -1.42}, "work_function_eV": {"clean": 4.27, "with_it": 3.51}, "d_band_centre_of_the_bonded_atoms_when_clean_eV": 0.86, "largest_move_of_a_slab_atom_Å": 0.15, "wavenumbers_cm-1": "58i 51 62 70 91 96 107 112 126 132 137 155 163 172 184 198 204 219 227 238 248 260 263 273 282 284 294 306 311 312 324 328 340 357 375 394 407 507 511 530 536 554 634 824 905 932 940 953 1017 1024 1026 1030 1049 1059 1061 1063 1087 1097 1101 1110 1113 1116 1118 1140 1205 1216 1218 1234 1331 1376 1378 1380 1397 1402 1403 1408 1412 1415 1417 1422 1423 1428 1430 1436 1438 1442 1443 1448 1452 1458 1461 1478 2669 2746 2832 2863 2864 2871 2873 2881 2884 2885 2894 2898 2903 2904 2909 2936 2938 2978 2981 3017 3022 3024 3053 3061 3073", "structure_Å": "Ta1 0.00 0.00 1.90; C2 1.45 2.68 2.05; H3 1.25 3.61 1.45; H4 1.89 3.07 2.99; H5 2.24 2.03 1.60; N6 0.22 1.96 2.25; C7 -0.80 2.80 2.88; H8 -0.91 3.75 2.33; H9 -0.52 3.04 3.92; H10 -1.77 2.30 2.87; C11 -2.66 -0.24 3.57; H12 -3.02 0.39 2.74; H13 -2.90 0.28 4.52; H14 -3.22 -1.19 3.56; N15 -1.22 -0.46 3.48; C16 -0.79 -1.12 4.70; H17 0.26 -1.41 4.66; H18 -0.94 -0.46 5.58; H19 -1.39 -2.04 4.90; C20 2.97 -1.06 2.47; H21 3.28 -1.80 3.23; H22 2.81 -1.61 1.53; H23 3.82 -0.36 2.33; N24 1.77 -0.34 2.88; C25 2.05 0.32 4.15; H26 2.28 -0.41 4.95; H27 1.19 0.93 4.48; H28 2.94 0.98 4.06; C29 0.81 -3.50 2.42; H30 0.59 -4.59 2.51; H31 0.82 -3.07 3.43; H32 1.81 -3.41 1.98; N33 -0.21 -2.86 1.57; C34 -1.53 -3.25 2.06; H35 -1.59 -3.14 3.16; H36 -2.33 -2.61 1.64; H37 -1.76 -4.30 1.80; N38 -1.78 0.38 0.71; H39 -2.25 -0.54 0.87; Ta(s) -0.63 0.20 -1.22; Ta(s) 0.27 -2.54 -0.43; N(s) 0.87 -0.61 0.10; Ta(s) 2.29 3.11 -0.53; Ta(s) -3.36 1.23 -0.50"}}, "notes": ["Whatever has over nine atoms other than H is in a wider cell than the rest. Each energy is taken against its own cell's clean slab."], "run_times": ["a search for a fragment's poses with the learned potential PET-MAD (207 atoms): 2,710 s on 16 vCPUs (AMD EPYC).", "a search for a step's saddles with the learned potential PET-MAD, 2 runs (207 atoms): 2,974 to 3,814 s each on 16 vCPUs (AMD EPYC, Intel Xeon).", "rev-vdW-DF2 search for a saddle and its ends in our DFT code, with the learned potential PET-MAD choosing the steps, 4 runs (207 atoms): 4,434 to 10,930 s each on 16 vCPUs (AMD EPYC, Intel Xeon).", "rev-vdW-DF2 relaxation of a slab in our DFT code (168 atoms): 202 s on 16 vCPUs (Intel Xeon).", "a run of our DFT code that needed more memory, 2 runs (168 to 207 atoms): 312 to 366 s each on 16 vCPUs (AMD EPYC).", "rev-vdW-DF2 single point on a slab in our DFT code, with a search for lower electronic states, 2 runs (168 to 207 atoms): 797 to 890 s each on 32 vCPUs (AMD EPYC).", "r²SCAN+rVV10 single point on a slab in our DFT code, with a search for lower electronic states, 2 runs (168 to 207 atoms): 1,000 to 2,430 s each on 16 vCPUs (Intel Xeon).", "optB88-vdW single point on a slab in our DFT code, with a search for lower electronic states, 2 runs (168 to 207 atoms): 267 to 496 s each on 16 vCPUs (AMD EPYC, Intel Xeon).", "RPBE single point on a slab in our DFT code, with a search for lower electronic states, 2 runs (168 to 207 atoms): 254 to 431 s each on 16 vCPUs (Intel Xeon).", "rev-vdW-DF2 single point on a slab in our DFT code, with a search for lower electronic states (168 atoms): 192 s on 16 vCPUs (AMD EPYC).", "searches for saddles and their ends with a learned potential, and not DFT (207 atoms): 57 s on one shared H100.", "rev-vdW-DF2 force constants of an adsorbate by finite differences in our DFT code, 7 runs (207 atoms): 2,922 to 6,120 s each on 16 vCPUs (AMD EPYC, Intel Xeon)."]}